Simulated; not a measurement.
{"formula": "AgPbICl2", "space_group": "P2_1/m", "property": "spin–orbit splittings at the band edges", "method": {"name": "r²SCAN with spin–orbit coupling", "program": "dft", "known_error": "In our tests on 11 semiconductors with no atom heavier than tellurium, r²SCAN's split-off energies were typically 5% under the measured ones (in Carrier and Wei, arXiv:cond-mat/0403409), while its gaps are usually too narrow, and its spin splittings have had only one test against measurement (Sakano et al., arXiv:1205.3005)."}, "notes": ["The bands, and so the gap, were made self-consistent with spin–orbit coupling, with no atom moved.", "The crystal has an inversion, which with time reversal keeps every level twofold, so no band's spins are split.", "Coordinates of k are in the reciprocal axes of the conventional cell.", "The remaining notes are on the crystal's structure and ground state.", "r²SCAN+rVV10 puts Cu's and Ag's filled d levels too high, so such a compound's gap is typically 1 to 2 eV too narrow, and can close.", "With spin–orbit coupling a gap in r²SCAN+rVV10 is usually too narrow, so it needn't be nearer the real one than the gap without."], "structure": {"cell": {"a": 7.699, "b": 4.31, "c": 8.818, "beta": 95.99}, "sites": [["Ag", "2e", 0.05, 0.25, 0.3985], ["Pb", "2e", 0.3436, 0.25, 0.8139], ["I", "2e", 0.7165, 0.25, 0.533], ["Cl", "2e", 0.3951, 0.25, 0.1259], ["Cl", "2e", 0.8875, 0.25, 0.1269]], "relaxed_in": "r²SCAN+rVV10", "starting_structure": "a calculated one from the Alexandria database"}, "values": {"r²SCAN_gap_without_the_coupling_eV": 2.33, "r²SCAN_gap_with_the_coupling_eV": 1.85, "valence_top_at": "zone-boundary point k = (0, 0, 0.5)", "conduction_bottom_at": "near k = (0.25, 0, −0.25)", "valence_spin_splitting_meV": 0, "valence_spin_splitting_coefficient_α_eV_Å": 0, "conduction_spin_splitting_meV": 0, "conduction_spin_splitting_coefficient_α_eV_Å": 0}, "ground_state": {"method": "r²SCAN+rVV10", "program": "dft", "energy_above_hull_meV_per_atom": 53, "magnetic_order": "none"}, "notes_on_the_results": {"notes": ["Without the coupling, neither edge is a threefold level that lies clear of the other bands, so no split-off energy is given."]}, "run_times": {"this_property": ["r²SCAN single point, 2 runs (10 atoms): 11 s (36 k-points) and 40 s (140 k-points) on 4 vCPUs (Intel Xeon).", "r²SCAN single point with band energies (10 atoms, 36 k-points, bands at 79 k-points): 10 s on 16 vCPUs (Intel Xeon).", "r²SCAN single point with band energies (10 atoms, 36 k-points, bands at 10 k-points): 14 s on 4 vCPUs (Intel Xeon).", "r²SCAN+SOC single point with band energies (10 atoms, 36 k-points, with a search for the band edges over many further k-points): 11 s on 16 vCPUs (Intel Xeon).", "Together these used 9.9 vCPU-minutes."]}}